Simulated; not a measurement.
{"formula": "Ag2MnSiS4", "space_group": "I-42m", "property": "band gap", "method": {"name": "HSE06, without phonons or spin–orbit coupling", "program": "dft", "known_error": "In our tests on eight chalcogenides of divalent manganese, HSE06 missed the measured gap by 0.3 eV on average, and was about 1 eV too narrow in the one oxide."}, "notes": ["Whether the gap is direct is judged in the zone of the magnetic cell, which is twice as large as the crystal's primitive cell and folds its bands.", "Excitations within a partly filled d shell can absorb light far below this gap.", "The remaining notes are on the crystal's structure and ground state.", "r²SCAN can choose the wrong magnetic order, or give one to a crystal that really has none."], "values": {"band_gap_eV": 2.62, "gap_type": "indirect", "least_direct_gap_eV": 2.71}, "structure": {"cell": {"a": 5.419, "c": 11.663}, "sites": [["Ag", "4d", 0, 0.5, 0.25], ["Mn", "2a", 0, 0, 0], ["Si", "2b", 0, 0, 0.5], ["S", "8i", 0.2265, 0.2265, 0.3927]], "relaxed_in": "r²SCAN", "starting_structure": "a calculated one from the Alexandria database"}, "ground_state": {"method": "r²SCAN", "program": "dft", "energy_above_hull_meV_per_atom": 10, "band_gap_eV": 1.86, "magnetic_order": "antiferromagnetic"}, "run_times": {"this_property": ["HSE06 single point with band energies (16 atoms, 25 k-points, bands at 7 k-points, spin-polarised): 2.6 min on 16 vCPUs (AMD EPYC)."]}}